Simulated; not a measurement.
{"property": "local vibrational modes of a defect", "host": "bulk hexagonal BN", "formula": "BN", "defect": "C on a site of N paired with Mg on a site of B", "symbol": "C_N–Mg_B", "charge": "0", "space_group_of_the_host": "P6_3/mmc", "series": ["Local modes of C on a site of N paired with another defect, in bulk hexagonal BN", "Local modes of C_N–Mg_B in bulk hexagonal BN, by charge", "Local modes of C_N–Mg_B(0) across hosts"], "method": "Every value is calculated by DFT, and not measured, in the plane-wave PAW program VASP 6.6.1, and is in the meta-GGA r²SCAN unless it's under another method's name. The cell has 96 sites, on the measured lattice (Wyckoff, Crystal Structures, volume 1, 1963), with one mean-value k-point, a cutoff of 500 eV and the PAW files B_GW, C_GW_new, Mg and N_GW_new. Each run began with a rough one in PBEsol. The form and spin that it starts from were the lowest at this charge in HSE06, in a search of many sites, shapes and spins in our DFT code, on an earlier build, in which this charge is stable for some Fermi levels. That leaves out states whose carrier spreads into the host's bands. Such a search misses a lower form in about 4% of cases. r²SCAN relaxed that start, and moved the light atom (C#1) by ±0.02 Å along three axes. The other force constants began as the perfect supercell's in r²SCAN, with guessed springs for new bonds. Those that a local mode needs were then calculated, by further moves along it, until at least 95% of it lay along calculated moves. That analysis is by our own code. To compare methods, the screened hybrid HSE06 and the GGAs PBEsol and RPBE were each set to relax the defect in that cell, and to move one light atom there along its stiffest axis. All keep that one lattice. Each method's own would change its values. There is no dispersion term, spin–orbit coupling, temperature or zero-point expansion of the lattice.", "lab_check": "For modes of heavier atoms, r²SCAN passed a check against 45 measured lines in semiconductors, with none in an oxide. It found no mode for one. Its harmonic values of the rest were 2.0% off on average and 9% at worst, and its changes between defects in one host were 8% off, with the right sign in 269 of the 270 that were over 3%. HSE06 was about 2% off, and PBEsol and RPBE 3 to 4% too low. Over both H and heavier atoms, 45 isotope shifts were 4.6% off. Most of the measured lines were read in abstracts, reviews and tables, and no mode in a gap of the host's bands was among them.", "known_error": "In 95 defects in oxides, nitrides and other crystals with wide gaps, a cell of about twice this size changed local modes by 0.5% on average and 2.6% at most, but for one that relaxed otherwise. A 2×2×2 k-mesh changed those of about 120 defects by 0.2% on average and 3% at most. Harder PAW files at 950 eV changed 115 defects' modes by 0.5% on average and 7% at most. Moving every atom changed three defects' by at most 0.2%. A mode near a band's edge can count as local in one cell and not in another, and one can be missed if it's weakly localised, above all in a gap, or if it lies mostly on a displaced neighbour. Under 1,000 cm⁻¹ HSE06's values, which come from its forces, are now and then rough. ", "definitions": "A local mode here lies outside the perfect crystal's phonon bands (over 1% above their top, or in a gap and 2.5% clear of them), and has at least 30% of its kinetic energy on the light atoms and their neighbours. The defect's other atoms may have modes of their own, which are given apart, and only where they were calculated and lie over 2% above the bands. The point group is that of the atoms within about 3 Å of the defect, to 0.05 Å. Modes that it makes degenerate are given as one, at their mean, since the cell's shape and its k-points can split them, and can lower the point group too. Wavenumbers are harmonic unless they're called anharmonic, and are for each element's commonest isotope. Whether a mode shows in infrared absorption or Raman scattering isn't calculated. A light atom's force constants and own wavenumbers are with every other atom held, along its three principal axes, and aren't lines of a spectrum. Its quartiles are those of the wavenumbers among which its kinetic energy along that axis is shared once all atoms move. Inside the host's bands these are rough, since they rest mostly on the perfect crystal's force constants, and are no sharp lines. A small v is a vacancy.", "structure_in_r²SCAN": {"shape": "One Mg lies between the sites, with 3 N at 1.93 to 2.14 Å and 1 C at 2.12 Å. One C lies on a 3-fold site of N, with 2 B at 1.46 to 1.47 Å and 1 Mg at 2.12 Å. A 3-fold site of B is empty, 1.26 Å from the Mg and 1.56 Å from the C. Those two atoms are 2.12 Å apart.", "point_group": "C1", "atoms_Å": {"C#1": "0.000 0.000 0.000", "B#2": "0.168 -1.453 0.006", "B#3": "-1.151 0.918 0.050", "Mg#4": "1.328 0.757 1.465"}, "largest_force_left_eV/Å": 0.008}, "electrons_in_r²SCAN": {"net_spin_μB": 0, "least_gap_within_one_spin_at_the_k_point_eV": 1.45, "energies_of_other_net_spins_above_it_unrelaxed_eV": {"2 μB": 0.71}}, "top_of_the_host's_phonon_bands_in_r²SCAN": "1541 cm⁻¹, from the force constants of a perfect cell of 168 sites. Those lack the long-range field of the longest longitudinal optical waves, which may lie higher, or in a gap. Without that field a gap among the optical bands can also close, and a mode in it then isn't listed.", "local_modes": "In r²SCAN none was found about C#1, whose motion is shared among the host's own modes, or only weakly localised.", "light_atoms_in_r²SCAN": [{"atom": "C#1", "neighbours_Å": {"B#2": 1.462, "B#3": 1.473, "Mg#4": 2.117}, "principal_axes": [{"axis": "-0.45 0.89 0.02", "force_constant_eV/Å²": 55.0, "own_wavenumber_cm⁻¹": 1116, "quartiles_cm⁻¹": [560, 1090, 1430]}, {"axis": "0.89 0.44 0.09", "force_constant_eV/Å²": 17.3, "own_wavenumber_cm⁻¹": 627, "quartiles_cm⁻¹": [440, 580, 660]}, {"axis": "-0.07 -0.06 1.00", "force_constant_eV/Å²": 4.3, "own_wavenumber_cm⁻¹": 312, "quartiles_cm⁻¹": [160, 210, 380]}]}], "own_wavenumber_of_C#1_along_its_stiffest_axis": {"by_method_cm⁻¹": {"r²SCAN": 1116, "HSE06": 1117, "PBEsol": 1084, "RPBE": 1090}, "methods'_range_as_%_of_their_mean": 3.0}, "bonds_by_method_Å": {"mean from C#1 to B#2 and B#3": {"r²SCAN": 1.468, "HSE06": 1.47, "PBEsol": 1.476, "RPBE": 1.475}}, "host_crystal": {"primitive_cell_Å": ["2.5040 0.0000 0.0000", "-1.2520 2.1685 0.0000", "0.0000 0.0000 6.6610"], "supercell_matrices": {"96 sites": [[3, 0, 1], [-3, 0, 1], [-2, -4, -1]]}}, "run_times": ["r²SCAN relaxation, force constants and local modes, in VASP, in the small cell (96 atoms): 848 s on 16 vCPUs (AMD EPYC).", "HSE06 relaxation and displacements, in VASP, in the small cell (96 atoms): 1,680 s on 16 vCPUs (AMD EPYC).", "PBEsol relaxation and displacements, in VASP, in the small cell (96 atoms): 198 s on 16 vCPUs (Intel Xeon).", "RPBE relaxation and displacements, in VASP, in the small cell (96 atoms): 238 s on 16 vCPUs (Intel Xeon).", "r²SCAN single point at another spin, in VASP, in the small cell (96 atoms): 135 s on 16 vCPUs (AMD EPYC)."]}